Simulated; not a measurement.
{"formula": "Ba2Pd2Au", "space_group": "Immm", "property": "relaxed structure and formation energy", "method": {"name": "r²SCAN", "program": "dft", "known_error": "On alloys and other crystals with few anions or none in our tests, it missed measured formation enthalpies by 0.05 eV per atom and volumes by 1.5% on average. Its competing phases and elements may have used any of our builds. Put on one zero, their energies agreed within 0.13 meV per atom in nine of ten, but about one magnetic run in fifty ended in another state."}, "notes": ["A learned potential took the relaxation's first steps, and DFT finished it. No distortion of lower symmetry was looked for, except any that an order of spins or orbitals brings, so the crystal may be unstable against one.", "The values with spin–orbit coupling rest on a further run, with no atom moved. All the others leave it out.", "The hull is built from a list of measured and predicted phases of these elements, in the same method. Most of those were relaxed by a learned potential and then loosely by DFT, which in a few left the potential's cell as it was.", "In our tests the cohesive energies of 22 transition metals missed by 0.4 eV per atom on average, and a compound carries its elements' errors in proportion.", "The states at the Fermi level are averaged over about 0.1 eV.", "The formation energy is relative to bcc Ba, fcc Pd (ferromagnetic in r²SCAN, unlike the real metal; the moments lower that metal by about 10 meV per Pd atom) and fcc Au.", "Our list of phases has no other structure of this formula, so none was compared."], "values": {"formation_energy_eV_per_atom": -0.668, "energy_above_hull_meV_per_atom": 37, "cohesive_energy_eV_per_atom": 3.81, "band_gap_eV": 0.0, "states_at_fermi_level_per_eV_per_atom": 0.43, "unenhanced_sommerfeld_coefficient_mJ_per_K2_per_mol_of_atoms": 1.01, "density_g_per_cm3": 8.59, "volume_Å3_per_atom": 26.46, "magnetic_order": "none", "formation_energy_with_spin_orbit_eV_per_atom": -0.664, "band_gap_with_spin_orbit_eV": 0.0, "states_at_fermi_level_with_spin_orbit_per_eV_per_atom": 0.46, "dimensions_of_bonding": 3, "is_polar": false, "nearest_neighbours_Å": {"Pd–Au": 2.85, "Pd–Pd": 2.85, "Ba–Pd": 3.2}, "neighbours": {"Ba": "6 Pd (2 at 3.20 and 4 at 3.38 Å), 4 Au (2 at 3.42 and 2 at 3.76 Å) and 5 Ba (1 at 3.68 and 4 at 3.91 Å)", "Pd": "2 Pd at 2.85 and 2.91 Å, 2 Au at 2.85 Å and 6 Ba (2 at 3.20 and 4 at 3.38 Å)", "Au": "4 Pd at 2.85 Å and 8 Ba (4 at 3.42 and 4 at 3.76 Å) [distorted icosahedron]"}, "lowest_mixture_of_other_formulas": [{"formula": "BaPd2", "space_group": "Fd-3m", "share_of_atoms": 0.6, "formation_energy_eV_per_atom": -0.648, "structure_is_from": "the Materials Project"}, {"formula": "BaAu", "space_group": "Pnma", "share_of_atoms": 0.4, "formation_energy_eV_per_atom": -0.789, "structure_is_from": "the Materials Project"}], "energy_above_that_mixture_meV_per_atom": 37}, "structure": {"cell": {"a": 4.901, "b": 5.758, "c": 9.376}, "sites": [["Ba", "4i", 0, 0, 0.3037], ["Pd", "4g", 0, 0.2529, 0], ["Au", "2b", 0, 0.5, 0.5]], "relaxed_in": "r²SCAN", "before_relaxation": {"source": "a calculated one from the Alexandria database", "space_group": "Immm", "cell": {"a": 4.924, "b": 5.843, "c": 9.531}, "sites": [["Ba", "4i", 0, 0, 0.3041], ["Pd", "4g", 0, 0.2538, 0], ["Au", "2b", 0, 0.5, 0.5]]}}, "notes_on_the_results": {"notes": ["No lower state came from starting with parallel spins."]}, "run_times": {"relaxation_and_ground_state": ["The learned potential PET-MAD, first guess at the structure, which DFT may not use (5 atoms): 15 s on 4 vCPUs (AMD EPYC).", "r²SCAN single point, 5 runs (5 atoms): from 6 s (240 k-points, light settings) to 19 s (720 k-points) on 4 vCPUs (AMD EPYC), summing to 56 s.", "r²SCAN relaxation (5 atoms, 300 k-points, 5 steps): 22 s on 4 vCPUs (AMD EPYC).", "r²SCAN single point with band energies (5 atoms, 384 k-points, bands at 270 k-points): 28 s on 4 vCPUs (AMD EPYC).", "r²SCAN single point with density of states (5 atoms, 135 k-points, 1,080-point k-mesh for the density of states): 25 s on 4 vCPUs (AMD EPYC).", "r²SCAN+SOC single point with density of states (5 atoms, 135 k-points, 1,080-point k-mesh for the density of states): 18 s on 16 vCPUs (AMD EPYC).", "Together these used 15 vCPU-minutes."]}}